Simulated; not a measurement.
{"series": "On the (10-14) face of a dichloride of the CdCl₂ type, a metal atom takes 2 C₂H₅ in exchange for the surface's halide", "what_changes": "the compound", "about": "These values are gathered from the members' own records, and the series may have further members that aren't given here. A pair of members is compared in the methods that have both. The methods disagree on it if two put it in opposite orders, each by more than any stated margin, and it's otherwise too close to tell if one is within that margin. Signs are counted likewise. A percentage is null where the mean size is within the margin. Agreement between methods doesn't show that they're right.", "quantities": [{"quantity": "the energy to take up the last ligand from its acid, in eV", "methods_and_checks": ["A model of a step in thermal atomic layer etching. Materials and reagents are varied systematically, so this pair needn't be a known or workable etch. Each value is the energy of its equation's right side less the left, so a large positive one is a very unfavourable step. What isn't in square brackets is a gas. Each gas is the one written molecule, though some would condense or form dimers, as those of Al and Ga do strongly. Plane-wave PAW DFT, with no zero-point terms. Learned potentials proposed the structures, r²SCAN+rVV10 converged them, and any other method is a single point on those. RPBE has no dispersion term, so can put a state that dispersion binds, as it does a large adsorbed molecule, far too high. This sort missed our check against the temperatures at which chlorosilanes and TiCl₄ begin to etch fluoride powders, which tests only an order. Over 17 cases, the energy of an atom's whole removal from one flat face in r²SCAN+rVV10 put 28 of 38 like pairs (74%) in the measured order, where the mark was 75% and chance gives 50%. Those cases rest on seven slabs, and no other ligand or sort of surface was tested. With two or more ligands on the atom, one search alone can miss a far lower form. "], "members": [{"member": "CoCl₂", "note": "[Co with 1 C₂H₅] + C₂H₆ → [Co with 2 C₂H₅] + HCl. In r²SCAN+rVV10 another spin of the surface lies within 0.3 eV, which the other methods didn't calculate and may prefer. In the surface with 1 C₂H₅ on its Co atom and 1 Cl fewer, the gap has all but closed in r²SCAN+rVV10, and the methods can differ much over that. In the surface with 2 C₂H₅ on its Co atom and 2 Cl fewer, the gap has all but closed in r²SCAN+rVV10, and the methods can differ much over that. HSE06-D3(BJ) is less sure here. Its own record lists a doubt.", "r²SCAN+rVV10": 1.81, "HSE06-D3(BJ)": 2.1, "rev-vdW-DF2": 1.59, "RPBE": 1.82}, {"member": "MgCl₂", "note": "[Mg with 1 C₂H₅] + C₂H₆ → [Mg with 2 C₂H₅] + HCl. With 2 C₂H₅, a form with a ligand on a neighbouring atom may lie lower.", "r²SCAN+rVV10": 2.98, "HSE06-D3(BJ)": 2.92, "rev-vdW-DF2": 2.84, "RPBE": 3.06, "ωB97M-V": 2.92}, {"member": "MnCl₂", "note": "[Mn with 1 C₂H₅] + C₂H₆ → [Mn with 2 C₂H₅] + HCl.", "r²SCAN+rVV10": 2.69, "HSE06-D3(BJ)": 2.7, "rev-vdW-DF2": 2.52, "RPBE": 2.74, "ωB97M-V": 2.73}, {"member": "NiCl₂", "note": "[Ni with 1 C₂H₅] + C₂H₆ → [Ni with 2 C₂H₅] + HCl. In r²SCAN+rVV10 another spin of the surface lies within 0.3 eV, which the other methods didn't calculate and may prefer. The Ni ion's spin changes, on which methods differ much. HSE06-D3(BJ), RPBE and rev-vdW-DF2 are less sure here. Its own record lists a doubt.", "r²SCAN+rVV10": 1.78, "HSE06-D3(BJ)": 2.3, "rev-vdW-DF2": 1.06, "RPBE": 1.08}], "agreement": {"margin": 0.03, "all methods but RPBE": {"on_each_member's_sign": {"agree": 4, "disagree": 0}, "on_each_pair's_order": {"agree": 5, "disagree": 1}}, "all methods": {"on_each_member's_sign": {"agree": 4, "disagree": 0}, "on_each_pair's_order": {"agree": 5, "disagree": 1}}, "HSE06-D3(BJ) against r²SCAN+rVV10": {"on_each_member's_sign": {"agree": 4, "disagree": 0}, "on_each_pair's_order": {"agree": 5, "disagree": 0, "too_close_to_tell": 1}, "mean_difference": 0.19, "mean_absolute_difference_as_percent_of_the_mean_size": 9.5, "mean_absolute_difference_in_changes_between_members_as_percent_of_their_mean_size": 45.1}, "rev-vdW-DF2 against r²SCAN+rVV10": {"on_each_member's_sign": {"agree": 4, "disagree": 0}, "on_each_pair's_order": {"agree": 5, "disagree": 0, "too_close_to_tell": 1}, "mean_difference": -0.312, "mean_absolute_difference_as_percent_of_the_mean_size": 13.5, "mean_absolute_difference_in_changes_between_members_as_percent_of_their_mean_size": 40.0}, "ωB97M-V against r²SCAN+rVV10": {"on_each_member's_sign": {"agree": 2, "disagree": 0}, "on_each_pair's_order": {"agree": 1, "disagree": 0}, "mean_difference": -0.01, "mean_absolute_difference_as_percent_of_the_mean_size": 1.8, "mean_absolute_difference_in_changes_between_members_as_percent_of_their_mean_size": 34.5}, "RPBE against r²SCAN+rVV10": {"on_each_member's_sign": {"agree": 4, "disagree": 0}, "on_each_pair's_order": {"agree": 5, "disagree": 0, "too_close_to_tell": 1}, "mean_difference": -0.14, "mean_absolute_difference_as_percent_of_the_mean_size": 9.1, "mean_absolute_difference_in_changes_between_members_as_percent_of_their_mean_size": 53.1}}}, {"quantity": "the energy for the atom to leave with its ligands, in eV", "methods_and_checks": ["A model of a step in thermal atomic layer etching. Materials and reagents are varied systematically, so this pair needn't be a known or workable etch. Each value is the energy of its equation's right side less the left, so a large positive one is a very unfavourable step. What isn't in square brackets is a gas. Each gas is the one written molecule, though some would condense or form dimers, as those of Al and Ga do strongly. Plane-wave PAW DFT, with no zero-point terms. Learned potentials proposed the structures, r²SCAN+rVV10 converged them, and any other method is a single point on those. RPBE has no dispersion term, so can put a state that dispersion binds, as it does a large adsorbed molecule, far too high. This sort missed our check against the temperatures at which chlorosilanes and TiCl₄ begin to etch fluoride powders, which tests only an order. Over 17 cases, the energy of an atom's whole removal from one flat face in r²SCAN+rVV10 put 28 of 38 like pairs (74%) in the measured order, where the mark was 75% and chance gives 50%. Those cases rest on seven slabs, and no other ligand or sort of surface was tested. With two or more ligands on the atom, one search alone can miss a far lower form. "], "members": [{"member": "CoCl₂", "note": "[Co with 2 C₂H₅] → [vacancy] + Co(C₂H₅)₂. In the surface with 2 C₂H₅ on its Co atom and 2 Cl fewer, the gap has all but closed in r²SCAN+rVV10, and the methods can differ much over that. In r²SCAN+rVV10 another spin of Co(C₂H₅)₂ lies within 0.3 eV, which the other methods didn't calculate and may prefer. HSE06-D3(BJ) is less sure here. Its own record lists a doubt.", "r²SCAN+rVV10": 2.41, "HSE06-D3(BJ)": 1.9, "rev-vdW-DF2": 2.4, "RPBE": 0.88}, {"member": "MgCl₂", "note": "[Mg with 2 C₂H₅] → [vacancy] + Mg(C₂H₅)₂. With 2 C₂H₅, a form with a ligand on a neighbouring atom may lie lower.", "r²SCAN+rVV10": 2.52, "HSE06-D3(BJ)": 2.56, "rev-vdW-DF2": 2.15, "RPBE": 0.75, "ωB97M-V": 2.5}, {"member": "MnCl₂", "note": "[Mn with 2 C₂H₅] → [vacancy] + Mn(C₂H₅)₂.", "r²SCAN+rVV10": 2.09, "HSE06-D3(BJ)": 2.24, "rev-vdW-DF2": 1.68, "RPBE": 0.13, "ωB97M-V": 2.34}, {"member": "NiCl₂", "note": "[Ni with 2 C₂H₅] → [vacancy] + Ni(C₂H₅)₂. RPBE and rev-vdW-DF2 are less sure here. Its own record lists a doubt.", "r²SCAN+rVV10": 2.15, "HSE06-D3(BJ)": 1.87, "rev-vdW-DF2": 2.05, "RPBE": 0.66}], "agreement": {"margin": 0.03, "all methods but RPBE": {"on_each_member's_sign": {"agree": 4, "disagree": 0}, "on_each_pair's_order": {"agree": 2, "disagree": 3, "too_close_to_tell": 1}}, "all methods": {"on_each_member's_sign": {"agree": 4, "disagree": 0}, "on_each_pair's_order": {"agree": 2, "disagree": 3, "too_close_to_tell": 1}}, "HSE06-D3(BJ) against r²SCAN+rVV10": {"on_each_member's_sign": {"agree": 4, "disagree": 0}, "on_each_pair's_order": {"agree": 3, "disagree": 2, "too_close_to_tell": 1}, "mean_difference": -0.15, "mean_absolute_difference_as_percent_of_the_mean_size": 10.7, "mean_absolute_difference_in_changes_between_members_as_percent_of_their_mean_size": 148.4}, "rev-vdW-DF2 against r²SCAN+rVV10": {"on_each_member's_sign": {"agree": 4, "disagree": 0}, "on_each_pair's_order": {"agree": 5, "disagree": 1}, "mean_difference": -0.223, "mean_absolute_difference_as_percent_of_the_mean_size": 9.7, "mean_absolute_difference_in_changes_between_members_as_percent_of_their_mean_size": 94.8}, "ωB97M-V against r²SCAN+rVV10": {"on_each_member's_sign": {"agree": 2, "disagree": 0}, "on_each_pair's_order": {"agree": 1, "disagree": 0}, "mean_difference": 0.115, "mean_absolute_difference_as_percent_of_the_mean_size": 5.9, "mean_absolute_difference_in_changes_between_members_as_percent_of_their_mean_size": 62.8}, "RPBE against r²SCAN+rVV10": {"on_each_member's_sign": {"agree": 4, "disagree": 0}, "on_each_pair's_order": {"agree": 5, "disagree": 1}, "mean_difference": -1.69, "mean_absolute_difference_as_percent_of_the_mean_size": 73.6, "mean_absolute_difference_in_changes_between_members_as_percent_of_their_mean_size": 106.5}}}, {"quantity": "the energy of the whole removal from this site, in eV", "methods_and_checks": ["A model of a step in thermal atomic layer etching. Materials and reagents are varied systematically, so this pair needn't be a known or workable etch. Each value is the energy of its equation's right side less the left, so a large positive one is a very unfavourable step. What isn't in square brackets is a gas. Each gas is the one written molecule, though some would condense or form dimers, as those of Al and Ga do strongly. Plane-wave PAW DFT, with no zero-point terms. Learned potentials proposed the structures, r²SCAN+rVV10 converged them, and any other method is a single point on those. RPBE has no dispersion term, so can put a state that dispersion binds, as it does a large adsorbed molecule, far too high. This sort missed our check against the temperatures at which chlorosilanes and TiCl₄ begin to etch fluoride powders, which tests only an order. Over 17 cases, the energy of an atom's whole removal from one flat face in r²SCAN+rVV10 put 28 of 38 like pairs (74%) in the measured order, where the mark was 75% and chance gives 50%. Those cases rest on seven slabs, and no other ligand or sort of surface was tested. With two or more ligands on the atom, one search alone can miss a far lower form. "], "members": [{"member": "CoCl₂", "note": "[surface] + 2 C₂H₆ → [vacancy] + Co(C₂H₅)₂ + 2 HCl. In r²SCAN+rVV10 another spin of Co(C₂H₅)₂ lies within 0.3 eV, which the other methods didn't calculate and may prefer. The Co ion's spin changes, on which methods differ much. HSE06-D3(BJ) is less sure here. Its own record lists a doubt.", "r²SCAN+rVV10": 6.64, "HSE06-D3(BJ)": 7.27, "rev-vdW-DF2": 5.34, "RPBE": 4.46, "ωB97M-V": 7.41}, {"member": "MgCl₂", "note": "[surface] + 2 C₂H₆ → [vacancy] + Mg(C₂H₅)₂ + 2 HCl.", "r²SCAN+rVV10": 8.43, "HSE06-D3(BJ)": 8.35, "rev-vdW-DF2": 7.77, "RPBE": 6.71, "ωB97M-V": 8.28}, {"member": "MnCl₂", "note": "[surface] + 2 C₂H₆ → [vacancy] + Mn(C₂H₅)₂ + 2 HCl.", "r²SCAN+rVV10": 7.52, "HSE06-D3(BJ)": 7.65, "rev-vdW-DF2": 6.79, "RPBE": 5.59, "ωB97M-V": 7.76}, {"member": "NiCl₂", "note": "[surface] + 2 C₂H₆ → [vacancy] + Ni(C₂H₅)₂ + 2 HCl. The Ni ion's spin changes, on which methods differ much. RPBE and rev-vdW-DF2 are less sure here. Its own record lists a doubt.", "r²SCAN+rVV10": 6.4, "HSE06-D3(BJ)": 6.68, "rev-vdW-DF2": 5.13, "RPBE": 4.21, "ωB97M-V": 6.85}], "agreement": {"margin": 0.03, "all methods but RPBE": {"on_each_member's_sign": {"agree": 4, "disagree": 0}, "on_each_pair's_order": {"agree": 6, "disagree": 0}}, "all methods": {"on_each_member's_sign": {"agree": 4, "disagree": 0}, "on_each_pair's_order": {"agree": 6, "disagree": 0}}, "HSE06-D3(BJ) against r²SCAN+rVV10": {"on_each_member's_sign": {"agree": 4, "disagree": 0}, "on_each_pair's_order": {"agree": 6, "disagree": 0}, "mean_difference": 0.24, "mean_absolute_difference_as_percent_of_the_mean_size": 3.9, "mean_absolute_difference_in_changes_between_members_as_percent_of_their_mean_size": 32.7}, "rev-vdW-DF2 against r²SCAN+rVV10": {"on_each_member's_sign": {"agree": 4, "disagree": 0}, "on_each_pair's_order": {"agree": 6, "disagree": 0}, "mean_difference": -0.99, "mean_absolute_difference_as_percent_of_the_mean_size": 13.7, "mean_absolute_difference_in_changes_between_members_as_percent_of_their_mean_size": 35.3}, "ωB97M-V against r²SCAN+rVV10": {"on_each_member's_sign": {"agree": 4, "disagree": 0}, "on_each_pair's_order": {"agree": 6, "disagree": 0}, "mean_difference": 0.327, "mean_absolute_difference_as_percent_of_the_mean_size": 5.6, "mean_absolute_difference_in_changes_between_members_as_percent_of_their_mean_size": 42.6}, "RPBE against r²SCAN+rVV10": {"on_each_member's_sign": {"agree": 4, "disagree": 0}, "on_each_pair's_order": {"agree": 6, "disagree": 0}, "mean_difference": -2.0, "mean_absolute_difference_as_percent_of_the_mean_size": 27.7, "mean_absolute_difference_in_changes_between_members_as_percent_of_their_mean_size": 23.8}}}, {"quantity": "the energy of the whole removal from the bulk crystal, in eV", "methods_and_checks": ["A model of a step in thermal atomic layer etching. Materials and reagents are varied systematically, so this pair needn't be a known or workable etch. Each value is the energy of its equation's right side less the left, so a large positive one is a very unfavourable step. What isn't in square brackets is a gas. Each gas is the one written molecule, though some would condense or form dimers, as those of Al and Ga do strongly. Plane-wave PAW DFT, with no zero-point terms. Learned potentials proposed the structures, r²SCAN+rVV10 converged them, and any other method is a single point on those. RPBE has no dispersion term, so can put a state that dispersion binds, as it does a large adsorbed molecule, far too high. This sort missed our check against the temperatures at which chlorosilanes and TiCl₄ begin to etch fluoride powders, which tests only an order. Over 17 cases, the energy of an atom's whole removal from one flat face in r²SCAN+rVV10 put 28 of 38 like pairs (74%) in the measured order, where the mark was 75% and chance gives 50%. Those cases rest on seven slabs, and no other ligand or sort of surface was tested. With two or more ligands on the atom, one search alone can miss a far lower form. "], "members": [{"member": "CoCl₂", "note": "[Co's share of the crystal] + 2 C₂H₆ → Co(C₂H₅)₂ + 2 HCl. In r²SCAN+rVV10 another spin of Co(C₂H₅)₂ lies within 0.3 eV, which the other methods didn't calculate and may prefer. The Co ion's spin changes, on which methods differ much. Its own record lists a doubt.", "r²SCAN+rVV10": 6.1, "HSE06-D3(BJ)": 6.59, "rev-vdW-DF2": 5.11, "RPBE": 4.36, "ωB97M-V": 6.68}, {"member": "MgCl₂", "note": "[Mg's share of the crystal] + 2 C₂H₆ → Mg(C₂H₅)₂ + 2 HCl.", "r²SCAN+rVV10": 7.75, "HSE06-D3(BJ)": 7.66, "rev-vdW-DF2": 7.12, "RPBE": 6.25, "ωB97M-V": 7.59}, {"member": "MnCl₂", "note": "[Mn's share of the crystal] + 2 C₂H₆ → Mn(C₂H₅)₂ + 2 HCl.", "r²SCAN+rVV10": 7.0, "HSE06-D3(BJ)": 7.05, "rev-vdW-DF2": 6.37, "RPBE": 5.38, "ωB97M-V": 7.14}, {"member": "NiCl₂", "note": "[Ni's share of the crystal] + 2 C₂H₆ → Ni(C₂H₅)₂ + 2 HCl. The Ni ion's spin changes, on which methods differ much. Its own record lists a doubt.", "r²SCAN+rVV10": 5.59, "HSE06-D3(BJ)": 5.94, "rev-vdW-DF2": 4.41, "RPBE": 3.71, "ωB97M-V": 6.01}], "agreement": {"margin": 0.03, "all methods but RPBE": {"on_each_member's_sign": {"agree": 4, "disagree": 0}, "on_each_pair's_order": {"agree": 6, "disagree": 0}}, "all methods": {"on_each_member's_sign": {"agree": 4, "disagree": 0}, "on_each_pair's_order": {"agree": 6, "disagree": 0}}, "HSE06-D3(BJ) against r²SCAN+rVV10": {"on_each_member's_sign": {"agree": 4, "disagree": 0}, "on_each_pair's_order": {"agree": 6, "disagree": 0}, "mean_difference": 0.2, "mean_absolute_difference_as_percent_of_the_mean_size": 3.7, "mean_absolute_difference_in_changes_between_members_as_percent_of_their_mean_size": 27.6}, "rev-vdW-DF2 against r²SCAN+rVV10": {"on_each_member's_sign": {"agree": 4, "disagree": 0}, "on_each_pair's_order": {"agree": 6, "disagree": 0}, "mean_difference": -0.857, "mean_absolute_difference_as_percent_of_the_mean_size": 13.0, "mean_absolute_difference_in_changes_between_members_as_percent_of_their_mean_size": 27.2}, "ωB97M-V against r²SCAN+rVV10": {"on_each_member's_sign": {"agree": 4, "disagree": 0}, "on_each_pair's_order": {"agree": 6, "disagree": 0}, "mean_difference": 0.245, "mean_absolute_difference_as_percent_of_the_mean_size": 4.9, "mean_absolute_difference_in_changes_between_members_as_percent_of_their_mean_size": 33.9}, "RPBE against r²SCAN+rVV10": {"on_each_member's_sign": {"agree": 4, "disagree": 0}, "on_each_pair's_order": {"agree": 6, "disagree": 0}, "mean_difference": -1.68, "mean_absolute_difference_as_percent_of_the_mean_size": 25.5, "mean_absolute_difference_in_changes_between_members_as_percent_of_their_mean_size": 17.1}}}]}